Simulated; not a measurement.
{"step": "Si–H → bare Si + H in a nearby bond, in a cell of charge −1", "site": "a dangling bond on Si, backed by three C", "place": "0.7 Å into the 4H-SiC from interface 1, the Si face, (0001), of 4H-SiC under nitrided SiO₂", "stack": "nitrided SiO₂ on the polar faces of 4H-SiC", "series": ["H that leaves one passivated site, to end in a nearby bond (at H183, a dangling bond on Si, backed by three C) in a stack of nitrided SiO₂ on the polar faces of 4H-SiC, by the charge"], "model": "The clean cell has 283 atoms and is 11.1 × 11.1 Å in the plane. It repeats 15 Å of 4H-SiC and 12 Å of amorphous SiO₂, with no vacuum. In the plane the 4H-SiC has r²SCAN's lattice constant (a = 3.078 Å). The film is one small, fully bonded network of about 2.3 g/cm³, which stands in for the glass. It has five N atoms near interface 1, but its band edges and permittivity are taken as the pure oxide's. Interface 1 has six Si–O and five Si–N bonds to the film, with one C adatom on three Si. Interface 2 has three C–Si and three C–O bonds to the film, with eight threefold N atoms in place of C. The cell is one of 48 networks that were annealed by switching bonds under a model of springs, with three H atoms on chosen sorts of site. The learned potential PET-MAD relaxed the lowest, and r²SCAN chose among eight for a low energy, a clean gap, a small field in the channel and a usual density. The cell was aged until 47 anneals and pushes with PET-MAD proposed nothing that r²SCAN put 0.01 eV lower. r²SCAN then relaxed its atoms and its period. A real interface has many local structures, and this is only one.", "method": "Plane-wave PAW DFT in our DFT code, with waves that fade out about a cutoff of 510 eV and end at 561, the one k-point (¼, ¼, ¼) and 0.01 eV of Gaussian smearing. A model of springs sketched routes for this step, with its possible partners and the sides from which they meet. A learned potential followed those, and proposed 4 routes. The meta-GGA r²SCAN took a single point at each one's top, and relaxed the ends of each, with all atoms free in a fixed lattice. It ran a climbing-image nudged elastic band of five inner images on 1 of them. The screened hybrid HSE06 then relaxed that route's ends and band again. The values in the double range-separated hybrid HISS are single points on HSE06's structures. A charge's periodic images are removed by this study's own solution of Komsa and Pasquarello's model for layered dielectrics. A band edge is the bulk's in the same functional, lined up by the potential in its layer. Every functional's start, top and end were solved with a search for lower electronic states. This is one step at one site of one model, and another mechanism can be lower. The energies have no vibrations, tunnelling or temperature.", "known_errors": "Against 10 measured activation energies of H₂'s reaction with dangling bonds and of the H's loss, with zero-point terms, HSE06 was 0.35 eV off on average (16% of their size). That missed our marks, but beat predicting no change between like cases. The others' mean misses were: HISS 0.36 eV (17%), r²SCAN 0.39 eV (18%). At the Si and Ge of a channel, its barriers counted from H₂ in the gas were on average 0.33 eV too low (21%), and its energies to free an H atom 0.48 eV too high (18%). Some of the measured barriers count from H₂ dissolved in the oxide, which could move that first error by 0.1 eV (6%) either way. Those are all in Si, SiGe, SiC or SiO₂, and no other material's, passivant's or step's energy was checked. In 162 cases drawn at random, a wider search from another seed found a top over 0.1 eV lower in r²SCAN for 11, by up to 1.05 eV (65% of its barrier). In 124 cases, VASP's r²SCAN barrier on the same structures differed by 0.01 eV on average (0.9%).", "notes": ["In r²SCAN the path passes a well of at least 3.22 eV, which may come from a detour of the band, and only one of its tops was climbed.", "In HSE06, HISS and r²SCAN the start has an electron in the stack's own bands, or on atoms further from the site. Its energy then may depend on this thin cell, so no barrier or reaction energy uses it."], "conventions": "The reaction energy is the end's less the start's. Each is this route's own local minimum, with the reactants or the products side by side, and their lowest form can lie well under it. Atoms keep their numbers in the clean stack, but for added ones and the site's own H, which follow those, and z runs across the layers. Each near atom is given in one periodic image, so a bond may cross the cell's edge. An IAO charge is an atom's charge in our DFT code's intrinsic atomic orbitals. This thin cell's gap is wider than the bulk's, so it can hold a carrier on atoms that it would leave in a thick layer.", "bonds_in_HSE06": {"broken": ["C161–Si173", "Si177–H284"], "formed": ["C161–H284", "Si173–H284"]}, "reverse_barrier_eV": {"HSE06": 0.04, "HISS": 0.04, "r²SCAN": 0.03}, "eV over the neutral passivated site alone and an electron at the conduction edge of 4H-SiC": {"top": {"HSE06": 4.33, "HISS": 4.3, "r²SCAN": 4.37}, "end": {"HSE06": 4.29, "HISS": 4.26, "r²SCAN": 4.34}}, "paths": {"HSE06": {"distance_along_it_angstrom": [0.0, 0.89, 1.96, 2.92, 3.75, 4.71, 5.07], "uncorrected_energy_eV": [0.0, 0.47, 1.66, 1.97, 2.68, 3.85, 3.81], "lengths_angstrom": {"C161–Si173": [1.92, 1.93, 1.96, 2.06, 2.43, 2.68, 2.74], "C161–H284": [2.73, 2.51, 2.3, 2.34, 2.13, 1.4, 1.17], "Si173–H284": [3.45, 2.86, 1.81, 1.52, 1.43, 1.52, 1.63], "Si177–H284": [1.48, 1.49, 1.83, 2.51, 2.67, 2.3, 2.28]}}, "r²SCAN": {"distance_along_it_angstrom": [0.0, 1.55, 2.89, 4.01, 5.62, 7.09, 7.41], "uncorrected_energy_eV": [0.0, 3.31, 0.1, 1.15, 2.02, 3.84, 3.8], "lengths_angstrom": {"C161–Si173": [1.92, 1.89, 1.92, 1.93, 2.08, 2.69, 2.74], "C161–H284": [2.73, 1.38, 2.57, 2.42, 2.34, 1.4, 1.18], "Si173–H284": [3.45, 2.33, 3.19, 2.46, 1.51, 1.51, 1.62], "Si177–H284": [1.48, 1.55, 1.48, 1.54, 2.61, 2.3, 2.29]}}}, "hydrogen's_vibrations_in_r²SCAN": {"moving_atoms_with_all_others_held": ["H284"], "harmonic_modes_per_cm": {"start": [775, 807, 2185], "top": ["647i", 761, 1802], "end": [751, 861, 1874]}, "zero_point_energy_to_add_eV": {"barrier": {"H": -0.075, "D": -0.053}, "reverse_barrier": {"H": -0.057, "D": -0.04}, "reaction_energy": {"H": -0.017, "D": -0.012}}}, "electrons_in_HSE06": {"gap of 4H-SiC, eV": 3.13, "start": {"iao_charges": {"H284": -0.11, "Si177": 0.9, "C161": -1.07, "Si173": 1.27}, "hirshfeld_spins": {"Si24": 0.04, "Si22": 0.03, "Si29": 0.03, "Si25": 0.03}}, "top": {"iao_charges": {"H284": 0.01, "Si177": 0.27, "C161": -0.96, "Si173": 1.12}, "hirshfeld_spins": {"C161": 0.35, "Si173": 0.21, "H284": 0.08, "Si146": 0.06}, "localised orbitals over the valence edge of 4H-SiC": [{"eV": 2.35, "spin": "up", "filling": 1.0, "largest_shares": {"Si177": 0.44, "C161": 0.1, "H284": 0.07}}, {"eV": 2.36, "spin": "down", "filling": 1.0, "largest_shares": {"Si177": 0.54}}]}, "end": {"iao_charges": {"H284": 0.09, "Si177": 0.27, "C161": -0.99, "Si173": 1.03}, "hirshfeld_spins": {"Si173": 0.34, "C161": 0.21, "H284": 0.07, "O241": 0.07}, "localised orbitals over the valence edge of 4H-SiC": [{"eV": 2.33, "spin": "down", "filling": 1.0, "largest_shares": {"Si177": 0.55}}, {"eV": 2.54, "spin": "up", "filling": 1.0, "largest_shares": {"Si173": 0.21, "C161": 0.18, "H284": 0.18, "O241": 0.06}}, {"eV": 4.29, "spin": "down", "filling": 0.0, "largest_shares": {"Si173": 0.08, "H284": 0.06, "C161": 0.05, "O241": 0.03}}]}}, "ends_in_HSE06": {"start": [{"atom": "H284", "bonds_angstrom": {"Si177": 1.481}}, {"atom": "Si177", "bonds_angstrom": {"H284": 1.481, "C163": 1.893, "C161": 1.896, "C164": 1.899}, "bond_angles_degrees": [107.4, 108.7, 109.2, 110.0, 110.1, 111.4]}, {"atom": "C161", "bonds_angstrom": {"Si174": 1.872, "Si177": 1.896, "Si173": 1.917, "Si146": 1.925}, "bond_angles_degrees": [105.5, 106.0, 110.4, 110.8, 111.4, 112.3]}, {"atom": "Si173", "bonds_angstrom": {"O241": 1.668, "C158": 1.882, "C155": 1.893, "C161": 1.917}, "bond_angles_degrees": [104.1, 106.1, 106.3, 108.1, 113.4, 119.0]}], "end": [{"atom": "H284", "bonds_angstrom": {"C161": 1.171, "Si173": 1.634}, "bond_angles_degrees": [155.4]}, {"atom": "Si177", "bonds_angstrom": {"C161": 1.937, "C164": 1.99, "C163": 2.015}, "bond_angles_degrees": [94.4, 101.9, 104.3]}, {"atom": "C161", "bonds_angstrom": {"H284": 1.171, "Si146": 1.807, "Si174": 1.813, "Si177": 1.937}, "bond_angles_degrees": [89.9, 91.1, 113.6, 114.5, 119.0, 122.1]}, {"atom": "Si173", "bonds_angstrom": {"H284": 1.634, "O241": 1.641, "C155": 1.873, "C158": 1.9}, "bond_angles_degrees": [99.2, 99.6, 107.0, 114.3, 114.3, 121.8]}]}, "near_atoms_in_HSE06_angstrom": {"start": {"H284": [1.98, 1.06, 1.18], "C161": [0.24, 0.52, -0.85], "Si173": [-0.18, -1.24, -0.21], "Si174": [-1.05, 1.79, -0.34], "Si177": [1.97, 1.07, -0.3], "O255": [-1.25, 1.74, 1.29], "O241": [-0.18, -1.52, 1.43], "C155": [-1.91, -1.69, -0.83], "C158": [1.17, -2.36, -0.87], "Si146": [0.25, 0.56, -2.77], "Si171": [-3.17, -0.46, -0.18], "C163": [3.27, -0.14, -0.96], "Si176": [2.93, -1.86, -0.34], "C128": [-1.45, 0.07, -3.4], "C162": [-0.6, 3.52, -0.91], "C130": [1.54, -0.65, -3.42], "C164": [2.38, 2.81, -0.92], "Si204": [0.28, -2.7, 2.47], "O232": [3.23, -1.74, 1.27], "Si170": [0.69, -4.07, -0.28], "Si169": [1.09, 4.06, -0.32], "C132": [0.68, 2.29, -3.41], "Si148": [3.26, -0.15, -2.83], "Si168": [-2.52, -3.46, -0.38], "Si149": [2.39, 2.8, -2.81], "Si179": [4.95, 0.39, -0.31], "N186": [4.78, 0.58, 1.4], "Si180": [4.07, 3.36, -0.32], "O251": [3.81, 3.55, 1.31]}, "top, those over 0.1 Å from the start": {"H284": [0.0, 0.0, 0.0], "C161": [0.32, 0.9, -1.02], "Si173": [-0.32, -1.48, 0.03], "Si174": [-1.05, 1.91, -0.39], "Si177": [1.98, 1.16, -0.08], "O241": [-0.56, -1.95, 1.58], "C162": [-0.61, 3.62, -0.95], "Si204": [0.27, -2.9, 2.58], "C132": [0.69, 2.36, -3.48]}, "end, those over 0.1 Å from the start": {"H284": [0.0, 0.04, -0.33], "C161": [0.31, 0.92, -1.04], "Si173": [-0.33, -1.51, 0.06], "Si174": [-1.05, 1.93, -0.4], "Si177": [1.98, 1.16, -0.08], "O241": [-0.59, -1.98, 1.61], "Si146": [0.27, 0.66, -2.83], "C162": [-0.61, 3.63, -0.95], "Si204": [0.27, -2.91, 2.59], "C132": [0.69, 2.37, -3.48]}}, "run_times": ["r²SCAN relaxation in our DFT code (283 atoms): 42 s on 16 vCPUs (AMD EPYC).", "r²SCAN single point with a search for lower states in our DFT code (283 atoms): 96 s on 16 vCPUs (AMD EPYC).", "sketches of the reaction's routes from a model of springs: 5 s on 2 vCPUs (AMD EPYC).", "searches for saddles and their ends with a learned potential, and not DFT (283 atoms): 39 s on one shared H100.", "r²SCAN single point in our DFT code, 4 runs (283 atoms): 73 to 161 s each on 16 vCPUs (AMD EPYC, Intel Xeon).", "r²SCAN relaxation of a reaction's end in our DFT code, 8 runs (283 atoms): 99 to 263 s each on 16 vCPUs (AMD EPYC, AMD EPYC 9755, Intel Xeon, Intel Xeon 6975P-C).", "r²SCAN elastic band in our DFT code (283 atoms): 132 s on one H100.", "r²SCAN single point with a search for lower states in our DFT code, 3 runs (283 atoms): 13 s each on one H100.", "HSE06 relaxation in our DFT code (283 atoms): 272 s on 16 vCPUs (AMD EPYC).", "HSE06 single point with a search for lower states in our DFT code, 4 runs (283 atoms): 34 to 35 s each on one H100.", "HSE06 relaxation of a reaction's end in our DFT code, 2 runs (283 atoms): 18 to 24 s each on one H100.", "HSE06 elastic band in our DFT code (283 atoms): 300 s on one H100.", "HISS single point with a search for lower states in our DFT code, 3 runs (283 atoms): 46 to 47 s each on one H100.", "HISS single point with a search for lower states in our DFT code (283 atoms): 56 s on one H200.", "r²SCAN displacements of hydrogen in our DFT code, 3 runs (283 atoms): 367 to 540 s each on 16 vCPUs (AMD EPYC 9755, Intel Xeon 6975P-C)."]}